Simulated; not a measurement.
{"formula": "CrBr3", "space_group": "R-3", "property": "the optical frequencies, with the atoms that move in each", "method": {"name": "lattice dynamics at Γ, starting from the crystal as relaxed in rev-vdW-DF2", "program": "VASP 6.6.1", "run_in": "rev-vdW-DF2", "as_run": ["VASP calculated the vibrations at Γ from displacements in rev-vdW-DF2, for the relaxed crystal, in its magnetic order."], "in_general": "The harmonic frequencies at the zone centre of the primitive cell are calculated in the ground state's own method and magnetic order, for a metal or an insulator. They leave out the longitudinal shift, anharmonicity and the rest of the zone, so they can't show that a crystal is stable. Against 15 or more crystals' measurements, r²SCAN's and HSE06's highest frequency was typically 2 or 3% off, more if soft. Our DFT code gives the force constants, or VASP the forces on displaced atoms, from which our own scripts take them. The scripts impose the crystal's symmetry and the acoustic sum rule, and find the modes.", "caveats": ["It is sometimes given in P3, a subgroup of this structure's R-3."]}, "notes": ["VASP calculated the vibrations at Γ from displacements in rev-vdW-DF2, for the relaxed crystal, in its magnetic order."], "values": {"lowest_optical_vibration_at_Γ_in_cm⁻¹": 71, "highest_vibration_at_Γ_without_the_longitudinal_shift_in_cm⁻¹": 291}, "structure": {"cell": {"a": 6.331, "c": 18.259}, "sites": [["Cr", "6c", 0, 0, 0.1664], ["Br", "18f", -0.0183, 0.3161, 0.0882]], "relaxed_in": "rev-vdW-DF2", "starting_structure": "a measured one from the Crystallography Open Database"}, "notes_on_the_results": {"notes": ["Optical vibrations at Γ in cm⁻¹, each with the element that has the largest share of its kinetic energy: 71 (×2, 100% Br), 82 (97% Br), 103 (100% Br), 109 (×2, 96% Br), 115 (75% Br), 136 (×2, 87% Br), 143 (×2, 97% Br), 151 (×2, 100% Br), 173 (100% Br), 175 (100% Br), 228 (75% Cr), 244 (×2, 78% Cr), 267 (×2, 84% Cr), 291 (79% Cr). In a polar crystal these are the transverse frequencies.", "Each element's frequency in cm⁻¹, if one of its atoms moved in every primitive cell, all in step, with the other atoms held, as a root mean square over sites and directions: Cr 234 and Br 133. The root mean square of all the frequencies at Γ, with the three acoustic ones as zero, is 164 cm⁻¹."]}, "run_times": {"this_calculation": ["VASP, rev-vdW-DF2 forces in one displaced cell for Γ phonons, 8 runs (8 atoms, 100 k-points, spin-polarised): 3.0 to 5.6 min each on 16 vCPUs (AMD EPYC), summing to 31 min."]}}